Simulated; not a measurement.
{"formula": "CaHfN2", "space_group": "R-3m", "property": "electronic permittivity and Born charges", "method": {"name": "HSE06 perturbation theory, with the ions held, on the structure from r²SCAN", "program": "dft", "known_error": "In our tests of HSE06 on 19 crystals without moments, the electronic permittivity was typically 2% from the measured one, and at worst 35% too low."}, "notes": ["The indices and the reflectance, at normal incidence, hold well below the gap and above the vibrations, and the polarisability is by Clausius and Mossotti's relation. A single permittivity is a mean over directions, and the single index and the reflectance follow from the mean electronic permittivity. The principal indices are listed lowest first, and the birefringence is their spread.", "Tensors have x along a and y in the plane of a and b, and a Born tensor is that of the atom at its site's listed position, with a row for each direction of the field.", "The structure's stability wasn't tested in HSE06.", "The values leave out spin–orbit coupling."], "caution": "Some of these results are doubtful; see the notes after them.", "structure": {"cell": {"a": 3.279, "c": 16.746}, "sites": [["Ca", "3a", 0, 0, 0], ["Hf", "3b", 0, 0, 0.5], ["N", "6c", 0, 0, 0.2376]], "relaxed_in": "r²SCAN", "starting_structure": "a calculated one from the Materials Project"}, "values": {"electronic_permittivity": 7.17, "refractive_index": 2.68, "principal_refractive_indices": [2.518, 2.753, 2.753], "birefringence": 0.235, "reflectance_below_the_gap": 0.208, "electronic_polarisability_Å3_per_formula_unit": 8.35, "electronic_permittivity_tensor": [[7.58, 0, 0], [0, 7.58, 0], [0, 0, 6.34]], "born_charges_e": [{"site": "Ca", "mean": 2.59, "tensor": [[2.2, 0, 0], [0, 2.2, 0], [0, 0, 3.38]]}, {"site": "Hf", "mean": 5.14, "tensor": [[6.05, 0, 0], [0, 6.05, 0], [0, 0, 3.33]]}, {"site": "N", "mean": -3.87, "tensor": [[-4.13, 0, 0], [0, -4.13, 0], [0, 0, -3.35]]}]}, "ground_state": {"method": "r²SCAN", "program": "dft", "energy_above_hull_meV_per_atom": 0, "magnetic_order": "none"}, "notes_on_the_results": {"notes": ["Where the gap without exact exchange is narrow or closed, as it is here, HSE06's electronic permittivity can be far off.", "The remaining notes are on the crystal's structure and ground state.", "At its size, the gap in r²SCAN is typically 20 to 40% too narrow, by our tests, and can be under half the real one."]}, "run_times": {"this_property": ["HSE06 single point (4 atoms, 108 k-points): 6 s on 16 vCPUs (AMD EPYC).", "HSE06 DFPT permittivity and Born charges with their ground state (4 atoms, 108 k-points, 864-point k-mesh for the field's response in a reduced basis, 2,048-point k-mesh for the sum of the electric susceptibility, 48-point k-mesh for the exact exchange in that response): 3.9 min on 16 vCPUs (AMD EPYC).", "Together these used 64 vCPU-minutes."]}}